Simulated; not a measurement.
{"formula": "CaLaAgTe3", "space_group": "P2_1/m", "property": "doping limits", "method": {"name": "r²SCAN+rVV10 supercells of the charged native defects, at one k-point, corrected for their size, and set against HSE06's band edges", "program": "VASP 6.6.1, with our DFT code for the band edges and the permittivity, and pydefect 0.10.1 for the correction", "known_error": "Where two crystals' limits differed by 0.75 eV or more, the one with the lower value had reached the higher measured carrier density in 26 of 26 p-type pairs, mostly against three oxides, and 36 of 47 n-type ones, and in wide gaps the limits can be too hopeful by 0.7 eV or more."}, "notes": ["The limits are from vacancies of Ag, Ca, La and Te; interstitial Ag, Ca, La and Te; the antisites Te on Ag, Te on Ca, Te on La, Ag on Te, Ca on Te, Ca on Ag, La on Te, La on Ag, La on Ca, Ag on Ca, Ag on La and Ca on La. Net charges are in brackets, with any spin. With its electrons paired, each is taken at its usual charges, or, if it has none, at growing charges of both signs, up to one that is too great for it, and beyond 4 only as far as its ions' full charges lead. Unpaired electrons are tried where one of those states has a level for them. A listed state needn't be the defect's stable one anywhere in the gap, and at a high charge may include carriers that the host traps beside it. The supercell has 48 atoms, and its images lie 11.7 Å apart. There, at one mean-value k-point, away from Γ, VASP relaxed 144 defect structures with PBEsol, and then, with r²SCAN+rVV10, each defect's best at each charge that it held. A relaxation stops, often at its first step in the second functional, once it is predicted to gain under 4 meV more in the first or 8 meV in the second, and that gain is counted. One that runs out of steps may have up to 50 meV left. The size correction (after Kumagai and Oba) uses a static permittivity of 12.6 to 17.5 by axis.", "A limit is the Fermi level at which the first of these native defects costs nothing, and says nothing of whether a dopant dissolves or is shallow.", "The remaining notes are on the crystal's structure and ground state.", "r²SCAN+rVV10 puts Cu's and Ag's filled d levels too high, so such a compound's gap is typically 0.6 to 1.1 eV too narrow, and can close.", "With spin–orbit coupling a gap in r²SCAN+rVV10 is usually too narrow, so it needn't be nearer the real one than the gap without."], "caution": "Some of these results are doubtful; see the notes after them.", "structure": {"cell": {"a": 8.944, "b": 4.37, "c": 9.805, "beta": 102.97}, "sites": [["Ag", "2e", 0.0803, 0.25, 0.0794], ["Ca", "2e", 0.6685, 0.25, 0.6651], ["La", "2e", 0.1865, 0.25, 0.7419], ["Te", "2e", 0.0867, 0.25, 0.3697], ["Te", "2e", 0.5815, 0.25, 0.3374], ["Te", "2e", 0.7459, 0.25, 0.9963]], "relaxed_in": "r²SCAN+rVV10", "starting_structure": "a calculated one from the Alexandria database"}, "values": {"host_band_gap_eV": 1.25, "p_type_limit_above_valence_band_eV": 0.4, "n_type_limit_below_conduction_band_eV": 0.15, "growth_for_these_limits": "the best for each doping"}, "ground_state": {"method": "r²SCAN+rVV10", "program": "our DFT code", "energy_above_hull_meV_per_atom": 21, "magnetic_order": "none"}, "notes_on_the_results": {"notes": ["Aligned by the mean electrostatic potential, HSE06's valence-band top lies 0.23 eV below r²SCAN+rVV10's, and its conduction-band bottom 0.07 eV above r²SCAN+rVV10's, whose gap is 0.95 eV with the supercell's settings. These values leave out spin–orbit coupling, which narrows the ground state's gap by 0.20 eV. The chemical potentials are bounded by the crystal's competing phases, calculated in our DFT code with r²SCAN+rVV10 at 0 K. Any lower form of its own formula is ignored. These energies put the crystal 21 meV per atom above its competing phases of other formulas, which is within the functional's error, so it is taken as level with them, which narrows the chemical potentials' range or fixes them.", "p-type limit: 0.40 eV, counted from the valence-band top into the gap. With the Fermi level there, La on Ca (+) costs nothing. This is with chemical potentials, counted from the elements at 0 K, of 0.00 eV for Ag, −3.61 eV for Ca, −4.44 eV for La and −0.24 eV for Te, in equilibrium with elemental Ag, solid CaTe from the Materials Project, solid LaTe₂ from the Materials Project and solid Ag₂Te from the Materials Project.", "In that growth, with the Fermi level at the valence-band top, the formation energies, in the order in which the donors would pin it, are −0.40 eV for La on Ca (+), −0.35 eV for interstitial Ag (+), 0.56 eV for interstitial Ca (2+), 0.98 eV for interstitial La (3+), 0.88 eV for Te on Ca (2+), 2.03 eV for Ag on Te (3+), 2.90 eV for Ca on Te (4+), 1.48 eV for the Te vacancy (2+), 2.26 eV for Te on Ag (3+), 3.77 eV for La on Te (5+), 1.68 eV for interstitial La (2+, spin 1/2), 3.43 eV for La on Te (4+, spin 1/2), 2.78 eV for Ca on Te (3+, spin 1/2), 3.18 eV for La on Te (3+), 2.13 eV for La on Ag (2+), 2.18 eV for Ag on Te (2+, spin 1/2), 1.35 eV for Ca on Ag (+), 2.74 eV for Ca on Te (2+), 1.41 eV for Te on Ca (+, spin 1/2), 1.45 eV for Te on Ag (+), 1.51 eV for Ag on Te (+), 1.76 eV for Te on La (+), 3.56 eV for La on Te (2+, spin 1/2), 1.94 eV for the Te vacancy (+, spin 1/2) and 4.64 eV for La on Te (+, spin 1). Where a defect costs more at a greater charge, by these energies it never takes that charge with the Fermi level in the gap. La on Ca (+) has 6 Te at 3.14 to 3.19 Å and 2 Ag at 3.67 Å, where Ca had 6 Te at 3.12 to 3.17 Å and 2 Ag at 3.68 Å.", "n-type limit: 0.15 eV, counted from the conduction-band bottom into the gap. With the Fermi level there, Ca on La (−) costs nothing. By HSE06's edges that is too near the edge to tell whether n-type doping is hindered. This is with chemical potentials, counted from the elements at 0 K, of 0.00 eV for Ag, −3.50 eV for Ca, −4.22 eV for La and −0.35 eV for Te, in equilibrium with elemental Ag, solid CaTe from the Materials Project, solid LaTe₂ from the Materials Project and solid La₆Te₁₁ from our own calculations. The limit depends on how stable solid La₆Te₁₁ really is, for which only a predicted structure was used.", "In that growth, with the Fermi level at the conduction-band bottom, the formation energies, in the order in which the acceptors would pin it, are −0.15 eV for Ca on La (−), −0.11 eV for the Ag vacancy (−), 0.04 eV for the Ca vacancy (2−), 0.06 eV for Ag on Ca (−), 0.39 eV for the La vacancy (3−), 0.34 eV for Ag on La (2−), 1.92 eV for Te on La (3−), 3.63 eV for Te on La (5−), 2.91 eV for Te on Ca (4−), 1.58 eV for Te on Ca (2−), 1.85 eV for interstitial Te (2−), 2.06 eV for Te on La (2−, spin 1/2), 1.11 eV for the Ca vacancy (−, spin 1/2), 1.80 eV for Te on Ca (−, spin 1/2), 1.89 eV for Te on La (−), 3.55 eV for Ag on Te (−) and 6.29 eV for La on Te (−). Where a defect costs more at a greater charge, by these energies it never takes that charge with the Fermi level in the gap. Ca on La (−) has 7 Te at 3.22 to 3.55 Å and 3 Ag at 3.67 to 3.97 Å, where La had 7 Te at 3.23 to 3.56 Å and 3 Ag at 3.64 to 3.93 Å.", "Te on Ag (2+), Te on Ca (4+), Te on Ca (3+), Te on La (3+) and Te on La (2+) are left out, since each doesn't hold that charge here, and takes electrons from the valence band or from distant atoms. The Te vacancy (2−), the Te vacancy (−), interstitial Te (−), Te on Ca (3−), Te on La (4−), Ag on Te (3−), Ag on Te (2−), Ca on Te (2−), Ca on Te (−), La on Te (3−) and La on Te (2−) are left out, since each doesn't hold that charge here, and gives electrons to the conduction band or to distant atoms. Whether a defect holds a charge was tested only in PBEsol or r²SCAN, so a state that is left out might be held with the Fermi level between r²SCAN's band edge and HSE06's. A hole or an electron in a wide orbital that is made of a band's own states is taken to move with that band's edge from r²SCAN to HSE06. The formation energies above include that change, which is 0.23 eV for the Ca vacancy (−, spin 1/2), 0.15 eV for Te on La (5−) and 0.15 eV for La on Te (−)."]}, "run_times": {"this_property": ["Our DFT code, r²SCAN single point, 2 runs (12 atoms): 14 s (24 k-points) and 23 s (100 k-points) on 4 vCPUs (AMD EPYC).", "Our DFT code, r²SCAN single point with band energies, 2 runs (12 atoms, 72 k-points): 11 s (bands at 33 k-points) and 19 s (bands at 124 k-points) on 16 vCPUs (AMD EPYC).", "Our DFT code, r²SCAN single point with band energies, 2 runs (12 atoms): 15 s (48 k-points, bands at 4 k-points) and 20 s (72 k-points, bands at 22 k-points) on 4 vCPUs.", "Our DFT code, HSE06 single point with band energies (12 atoms, 48 k-points, bands at 3 k-points): 2.3 min on 32 vCPUs (Intel Xeon).", "Our DFT code, HSE06 single point (12 atoms, 48 k-points): 97 s on 32 vCPUs (Intel Xeon).", "Our DFT code, r²SCAN DFPT Γ-point phonons, permittivity and Born charges with their ground state (12 atoms, 72 k-points, further k-points of its own for the field's response): 1.9 min on 16 vCPUs (AMD EPYC).", "pydefect, finite-size charge corrections, 187 runs: 2 to 4 s each on 4 vCPUs, summing to 7.1 min.", "Its runs, timed or not, include those on the perfect crystal, and any on an element, but not those behind its hull of competing phases."]}}